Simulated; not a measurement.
{"formula": "Ba2SrCu2", "space_group": "P4/mbm", "property": "plasma frequency and Fermi velocity", "method": {"name": "r²SCAN", "program": "The DFT code and BoltzTraP2 26.3.1", "known_error": "In our tests on 28 metals, its plasma frequencies missed the measured ones by 13% in the median and were mostly too high, most of all in the magnets Fe and FeSn, at 1.7 and 2.6 times the measured."}, "notes": ["BoltzTraP2 interpolated the bands from 399 irreducible k-points. The sums over the Fermi surface are at 300 K, without spin–orbit coupling. The plasma frequency is Drude's, unscreened. All electrons are taken to have one mean free path λ, which isn't calculated. Correlations that make electrons heavier are left out."], "values": {"plasma_frequency_eV": 2.02, "rms_fermi_velocity_1e5_m_per_s": 3.3, "resistivity_times_mean_free_path_1e-16_ohm_m2": 41.9, "lowest_plasma_frequency_eV": 1.98, "highest_plasma_frequency_eV": 2.1, "resistivity_times_mean_free_path_along_best_axis_1e-16_ohm_m2": 39.8, "resistivity_times_mean_free_path_along_worst_axis_1e-16_ohm_m2": 43.1}, "structure": {"cell": {"a": 8.604, "c": 4.792}, "sites": [["Ba", "4g", 0.1683, 0.6683, 0], ["Sr", "2b", 0, 0, 0.5], ["Cu", "4h", 0.3978, 0.8978, 0.5]], "relaxed_in": "r²SCAN", "starting_structure": "a calculated one from the Alexandria database"}, "ground_state": {"method": "r²SCAN", "program": "dft", "energy_above_hull_meV_per_atom": 96, "magnetic_order": "none"}, "notes_on_the_results": {"notes": ["The plasma frequency is 1.98 eV in the ab plane and 2.10 along c, with a root mean square of 2.02. On their own k-mesh, these sums have 0.51 states per eV and atom at the Fermi level.", "The resistivity times λ is 43.1 × 10⁻¹⁶ Ω m² in the ab plane and 39.8 along c, with a harmonic mean of 41.9."]}, "run_times": {"this_property": ["r²SCAN single point with band energies (10 atoms, 128 k-points, bands at 36 k-points): 25 s on 4 vCPUs (AMD EPYC).", "r²SCAN single point with band energies, 6 runs (10 atoms, 128 k-points): from 14 s (bands at 74 k-points) to 28 s (bands at 320 k-points) on 16 vCPUs (AMD EPYC), summing to 2.0 min.", "BoltzTraP2, band interpolation and Boltzmann transport, 4 runs (10 atoms, 6 bands): from 2 s (36 irreducible k-points) to 3 s (399 irreducible k-points) on 4 vCPUs (AMD EPYC), summing to 10 s.", "Together these used 35 vCPU-minutes."]}}